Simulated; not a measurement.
{"formula": "Ca3UP4", "space_group": "P2/c", "property": "electric field gradients and quadrupole couplings", "method": {"name": "r²SCAN", "program": "dft", "known_error": "In our tests on 74 crystals, 83 quadrupole couplings of various elements lay typically 10% from the measured ones, and within 25% four times in five, though small ones can be far off."}, "notes": ["The gradients are for atoms at rest. Vzz is the tensor's principal value of largest size. A coupling is the size of eQVzz/h, for the isotope's tabulated quadrupole moment Q (Stone, IAEA, INDC(NDS)-0833, 2021). A site's number counts its element's sites in the structure's order. The gradients are calculated with harder PAW data than usual, which can change the gradients at elements other than U by about a tenth.", "Spin–orbit coupling is left out, which can move the gradients at and beside U. In our tests it moved some heavy elements' by next to nothing, and Bi's in Bi₂Se₃ by over half.", "The remaining notes are on the crystal's structure and ground state.", "With spin–orbit coupling a gap in r²SCAN is usually too narrow, so it needn't be nearer the real one than the gap without."], "caution": "Some of these results are doubtful; see the notes after them.", "structure": {"cell": {"a": 7.043, "b": 8.164, "c": 7.063, "beta": 109.92}, "sites": [["Ca", "2e", 0, 0.1189, 0.25], ["Ca", "2e", 0, 0.6266, 0.25], ["Ca", "2f", 0.5, 0.8773, 0.25], ["U", "2f", 0.5, 0.3685, 0.25], ["P", "4g", 0.2619, 0.144, 0.0206], ["P", "4g", 0.2832, 0.3928, 0.4982]], "relaxed_in": "r²SCAN", "starting_structure": "a calculated one from the Alexandria database"}, "values": {"sites": {"Ca1": {"Vzz_1e21_V_per_m2": -2.73, "asymmetry": 0.08, "isotope": "43Ca", "quadrupole_coupling_size_MHz": 2.69, "highest_NQR_line_MHz": 0.576}, "Ca2": {"Vzz_1e21_V_per_m2": 2.69, "asymmetry": 0.53, "isotope": "43Ca", "quadrupole_coupling_size_MHz": 2.65, "highest_NQR_line_MHz": 0.552}, "Ca3": {"Vzz_1e21_V_per_m2": 0.95, "asymmetry": 0.98, "isotope": "43Ca", "quadrupole_coupling_size_MHz": 0.934, "highest_NQR_line_MHz": 0.179}, "U": {"Vzz_1e21_V_per_m2": -7.52, "asymmetry": 1.0}, "P1": {"Vzz_1e21_V_per_m2": -1.22, "asymmetry": 0.81}, "P2": {"Vzz_1e21_V_per_m2": -0.99, "asymmetry": 0.57}}}, "ground_state": {"method": "r²SCAN", "program": "dft", "energy_above_hull_meV_per_atom": 57, "magnetic_order": "none"}, "notes_on_the_results": {"notes": ["Where the asymmetry is near 1, Vzz's sign and axis say little.", "The remaining notes are on the crystal's structure and ground state.", "At its size, the gap in r²SCAN is typically 20 to 40% too narrow, by our tests, and can be under half the real one."]}, "run_times": {"this_property": ["r²SCAN single point with electric field gradients (16 atoms, 120 k-points, 800 eV cutoff): 73 s on 16 vCPUs (Intel Xeon)."]}}